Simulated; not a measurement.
{"fragment": "AlHCl2", "formula": "AlHCl2", "face": "D0₂₃-ZrAl₃(110)", "about": "Part of a network of reactions for the thermal atomic layer deposition of ZrAl3 on itself. The slab was cut from the crystal at rev-vdW-DF2's lattice (a = 4.007, c = 17.296 Å), and is 8.6 Å thick, with its lowest 57% of atoms held and Al outermost. In rev-vdW-DF2 it had the lowest surface energy of 26 endings of 5 low-index faces that aren't polar, each in its smallest cell, at chemical potentials midway between those of the film's equilibria with its two neighbouring solids. In rev-vdW-DF2's tests of this slab with Cl, CO and an adatom, a finer k-mesh than the energies' moved an energy of adsorption by up to 0.03 eV (1.9%), a wider cell (where the site was the same) by 0.01 eV (0.7%), and more held layers by 0.05 eV (3.6%), where the percentages are of those energies' mean size. The film is taken to be this form of the crystal, though it may grow in another, or be amorphous.", "method": "Plane-wave PAW DFT. rev-vdW-DF2 made the structures and vibrations, from starts that learned potentials proposed, and r²SCAN+rVV10, optB88-vdW and RPBE are single points on those structures. optB88-vdW is close kin to rev-vdW-DF2, so their agreement shows little, and RPBE has no dispersion, so it binds large fragments too weakly. A star marks what is adsorbed. Each fragment is alone in its cell on a clean face, where a film that grows is crowded and rough. Energies are electronic, with no zero-point energy unless they say so. The slab is Al66Zr18, with its lowest 48 atoms held, in a cell of 1.47 nm² by 25 Å, with a dipole correction. Its k-mesh is 2×2 shifted for structures and 3×3 shifted for energies, which are extrapolated from a Gaussian smearing of 0.2 eV. Each energy had a search for lower electronic states. rev-vdW-DF2's also tested for a magnet, and the other methods have spin only where it found one. Free molecules and solids were relaxed in rev-vdW-DF2 too, in cells and meshes of their own, and each method has one cutoff for them and the slab. Atoms count as bonded within 1.22 times the sum of their covalent radii plus 0.1 Å, and hollows of different stacking aren't told apart. Wavenumbers are with the slab held still, so by the reduced mass the stretch of a bond to one of its atoms is too low, by up to about half where that atom is much the lighter.", "search": "The learned potential PET-MAD relaxed 112 starts, which were made by docking it at random sites. It then tried 64 changes to the lowest. Another learned potential relaxed 144 more starts. DFT relaxed 5 of the proposed structures.", "known_errors": ["Against 9 binding energies of H, O and small molecules on Ru, Rh and Ir, derived from measurements, the mean absolute error was 0.33 eV (29% of the mean size) in rev-vdW-DF2, 0.49 (43%) in r²SCAN+rVV10, 0.33 (29%) in optB88-vdW and 0.29 (25%) in RPBE. In rev-vdW-DF2, all of them were too strong. RPBE's error is mostly that of NH₃ and two alkanes, which it binds too weakly or not at all. In rev-vdW-DF2, 7 differences between them of over 0.2 eV (0.61 on average) were 25% off, and 100% had the right sign. So rev-vdW-DF2 missed our pass mark (0.2 eV and 25%, with differences under 50% off and 85% right in sign). Trends between faces are barely tested. No measured case had a halogen, a precursor or a large ligand, or was on Mo or a compound.", "In all 26 whole reactions that were checked against tabulated enthalpies (of metal halides, carbonyls and RuO₄), all four methods put the way from the gaseous precursor to the film too far uphill, by a mean 1.6 to 1.9 eV a molecule (47% to 57% of the mean size). Their spread doesn't show this error, and how it's shared among the steps is unknown.", "A random 75 early fragments were searched again, about three times as hard and from another seed. In rev-vdW-DF2 that found a state over 0.1 eV lower (3% of a mean formation energy) in 6 of them, by at most 0.8 eV. The larger ones among them had had about 50 to 65 starts on PET-MAD, where later ones have 112."], "first_starts_that_became_something_else_on_PET-MAD": {"AlCl2* + H*": 7, "AlHCl* + Cl*": 6, "AlCl* + Cl* + H*": 1}, "adsorption_energy_eV": {"reaction": "AlHCl2(g) → AlHCl2*", "rev-vdW-DF2": -2.16, "r²SCAN+rVV10": -2.34, "optB88-vdW": -2.11, "RPBE": -1.5, "range": "0.84 eV, 41% of their mean size (0.23 eV without RPBE)", "signs": "agree"}, "formation_energy_eV": {"reaction": "Al(solid) + 2 HCl(g) → AlHCl2* + 0.5 H2(g)", "rev-vdW-DF2": -3.83, "r²SCAN+rVV10": -4.02, "optB88-vdW": -4.02, "RPBE": -3.12, "range": "0.90 eV, 24% of their mean size (0.19 eV without RPBE)", "signs": "agree"}, "desorption": {"about": "Whole, by detailed balance with an ideal gas, assuming that every collision sticks with no barrier, on 15 sites a nm². It may react sooner. The adsorbate's atoms vibrate harmonically on a rigid slab, with imaginary modes and those under 50 cm⁻¹ raised to that, which understates the entropy of what is loosely bound.", "°C": [200, 300, 400], "rev-vdW-DF2_zero_point_change_on_adsorbing_eV": 0.02, "free_energy_of_adsorption_at_10_Pa_eV": {"rev-vdW-DF2": [-0.86, -0.6, -0.35], "r²SCAN+rVV10": [-1.05, -0.79, -0.53], "optB88-vdW": [-0.81, -0.55, -0.3], "RPBE": [-0.2, 0.06, 0.32]}, "log10_rate_constant_per_s": {"rev-vdW-DF2": [-5.3, -1.4, 1.2], "r²SCAN+rVV10": [-7.2, -3.1, -0.1], "optB88-vdW": [-4.7, -1.0, 1.6], "RPBE": [1.8, 4.4, 6.2], "range": [9.0, 7.5, 6.3], "range_without_RPBE": [2.5, 2.1, 1.7]}}, "in_rev-vdW-DF2": {"bonded": "Al to 3 Al and 1 Zr; Cl to 1 Al (×2); H to 1 Al", "bonds_to_the_slab_Å": {"Al1–Al(s)": [2.63, 2.87, 3.0], "Al1–Zr(s)": [2.79], "Cl2–Al(s)": [2.59], "Cl3–Al(s)": [2.65], "H4–Al(s)": [1.74]}, "own_bonds_Å": {"Al1–Cl2": 2.26, "Al1–Cl3": 2.23, "Al1–H4": 1.8}, "bader_charge_e": -1.27, "bader_charges_e": {"Al1": 1.28, "Cl2": -0.85, "Cl3": -0.85, "H4": -0.84}, "work_function_eV": {"clean": 4.21, "with_it": 4.48}, "d_band_centre_of_the_bonded_atoms_when_clean_eV": 1.24, "largest_move_of_a_slab_atom_Å": 0.11, "wavenumbers_cm-1": "51 70 85 112 122 186 202 364 417 629 1065 1305", "poses_and_their_eV_above_it_on_the_structures_mesh": [["Al to 3 Al and 1 Zr; Cl to 1 Al (×2); H to 1 Al", 0.0], ["Al to 4 Al and 1 Zr; Cl to 1 Al (×2)", 0.18]], "structure_Å": "Al1 0.00 0.00 1.26; Cl2 -1.86 -0.50 2.45; Cl3 1.87 -0.53 2.35; H4 -0.17 1.74 1.68; Zr(s) -0.14 -0.28 -1.51; Al(s) -0.63 2.26 0.07; Al(s) -2.60 0.14 0.06; Al(s) 2.48 -0.82 -0.21"}, "run_times": ["a search for a fragment's poses with the learned potential PET-MAD (88 atoms): 383 s on 16 vCPUs (AMD EPYC).", "relaxations with a learned potential, and not DFT (88 atoms): 22 s on one shared H100.", "rev-vdW-DF2 relaxation of a slab, 6 runs (84 to 88 atoms): 34 to 227 s each on 16 vCPUs (AMD EPYC, Intel Xeon).", "rev-vdW-DF2 single point on a slab, with a search for lower electronic states, 3 runs (84 to 88 atoms): 63 to 706 s each on 16 vCPUs (AMD EPYC, Intel Xeon).", "r²SCAN+rVV10 single point on a slab, with a search for lower electronic states, 2 runs (84 to 88 atoms): 99 to 154 s each on 16 vCPUs (AMD EPYC, Intel Xeon).", "optB88-vdW single point on a slab, with a search for lower electronic states, 2 runs (84 to 88 atoms): 56 to 89 s each on 16 vCPUs (AMD EPYC, Intel Xeon).", "RPBE single point on a slab, with a search for lower electronic states, 2 runs (84 to 88 atoms): 31 to 103 s each on 16 vCPUs (AMD EPYC, Intel Xeon).", "rev-vdW-DF2 force constants of an adsorbate by finite differences in the DFT code (88 atoms): 327 s on 16 vCPUs (AMD EPYC)."]}